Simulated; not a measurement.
{"formula": "CaRh2Cu4", "space_group": "I4/mmm", "property": "relaxed structure and formation energy", "method": {"name": "r²SCAN", "program": "dft", "known_error": "On alloys and other crystals with few anions or none in our tests, it missed measured formation enthalpies by 0.05 eV per atom and volumes by 1.5% on average. Its competing phases and elements may have used any of our builds. Put on one zero, their energies agreed within 0.13 meV per atom in nine of ten, but about one magnetic run in fifty ended in another state."}, "notes": ["A learned potential took the relaxation's first steps, and DFT finished it. No distortion of lower symmetry was looked for, except any that an order of spins or orbitals brings, so the crystal may be unstable against one.", "The hull is built from a list of measured and predicted phases of these elements, in the same method. Most of those were relaxed by a learned potential and then loosely by DFT, which in a few left the potential's cell as it was.", "In our tests the cohesive energies of 22 transition metals missed by 0.4 eV per atom on average, and a compound carries its elements' errors in proportion.", "The states at the Fermi level are averaged over about 0.1 eV.", "The formation energy is relative to fcc Ca, fcc Rh and fcc Cu.", "Our list of phases has no other structure of this formula, so none was compared.", "The calculation leaves out spin–orbit coupling, which is strong on Rh, and can change or remove the moments, and with them the order and any gap.", "r²SCAN can give a metal moments that are too large, or that the real one lacks, and can choose the wrong order."], "structure": {"cell": {"a": 6.349, "c": 5.06}, "sites": [["Ca", "2a", 0, 0, 0], ["Rh", "4d", 0, 0.5, 0.25], ["Cu", "8h", 0.3057, 0.3057, 0]], "relaxed_in": "r²SCAN", "before_relaxation": {"source": "a calculated one from the Alexandria database", "space_group": "I4/mmm", "cell": {"a": 6.409, "c": 5.136}, "sites": [["Ca", "2a", 0, 0, 0], ["Rh", "4d", 0, 0.5, 0.25], ["Cu", "8h", 0.3055, 0.3055, 0]]}}, "values": {"formation_energy_eV_per_atom": -0.112, "energy_above_hull_meV_per_atom": 80, "cohesive_energy_eV_per_atom": 4.19, "band_gap_eV": 0.0, "states_at_fermi_level_per_eV_per_atom": 0.52, "unenhanced_sommerfeld_coefficient_mJ_per_K2_per_mol_of_atoms": 1.23, "density_g_per_cm3": 8.14, "volume_Å3_per_atom": 14.57, "magnetic_order": "ferromagnetic", "kind_of_order_is_decided_in_this_method": true, "net_moment_μB_per_formula_unit": 1.12, "dimensions_of_bonding": 3, "is_polar": false, "nearest_neighbours_Å": {"Cu–Cu": 2.47, "Rh–Rh": 2.53, "Ca–Cu": 2.75}, "neighbours": {"Ca": "12 Cu (4 at 2.75 and 8 at 3.07 Å)", "Rh": "2 Rh at 2.53 Å and 8 Cu at 2.62 Å", "Cu": "4 Cu (2 at 2.47 and 2 at 2.72 Å), 4 Rh at 2.62 Å and 3 Ca (1 at 2.75 and 2 at 3.07 Å)"}, "shortest_distances_of_other_pairs_Å": {"Ca–Rh": 3.42}, "lowest_mixture_of_other_formulas": [{"formula": "Cu", "share_of_atoms": 0.571}, {"formula": "CaRh2", "space_group": "P6_3/mmc", "share_of_atoms": 0.429, "formation_energy_eV_per_atom": -0.448, "structure_is_by_analogy": true}], "energy_above_that_mixture_meV_per_atom": 80}, "run_times": {"relaxation_and_ground_state": ["The learned potential PET-MAD, first guess at the structure, which DFT may not use (7 atoms): 12 s on 4 vCPUs (AMD EPYC).", "r²SCAN single point, 5 runs: from 6 s (7 atoms, 8×8×8 k-mesh, light settings) to 35 s (14 atoms, 256 k-points, spin-polarised, light settings) on 4 vCPUs, summing to 90 s.", "r²SCAN single point, 3 runs (spin-polarised): from 13 s (14 atoms, 256 k-points, light settings) to 28 s (28 atoms, 128 k-points, light settings) on 16 vCPUs (AMD EPYC), summing to 68 s.", "r²SCAN relaxation, 3 runs (spin-polarised): from 10 s (7 atoms, 360 k-points, 6 steps) to 26 s (14 atoms, 432 k-points, 4 steps) on 16 vCPUs (AMD EPYC), summing to 49 s.", "r²SCAN single point, 2 runs (spin-polarised, light settings): 98 s (7 atoms, 8×8×8 k-mesh) and 99 s (14 atoms, 256 k-points) on 4 vCPUs.", "r²SCAN single point, 5 runs (spin-polarised, light settings): from 23 s (14 atoms, 256 k-points) to 60 s (28 atoms, 128 k-points) on 16 vCPUs, summing to 3.6 min.", "r²SCAN single point with band energies (7 atoms, 864 k-points, bands at 216 k-points, spin-polarised): 15 s on 16 vCPUs (AMD EPYC).", "Together these used 1.9 vCPU-hours."]}}